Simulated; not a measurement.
{"formula": "CaPtSn", "space_group": "Pnma", "property": "band gap", "method": {"name": "HSE06, without phonons or spin–orbit coupling", "program": "dft", "known_error": "In our tests HSE06 closed several narrow gaps, of up to 0.3 eV, and an optical one of 0.75 eV. A zero can also be false where the real crystal has a lower symmetry."}, "structure": {"cell": {"a": 7.352, "b": 4.607, "c": 7.93}, "sites": [["Ca", "4c", 0.0186, 0.25, 0.187], ["Pt", "4c", 0.2909, 0.25, 0.8961], ["Sn", "4c", 0.1681, 0.25, 0.5755]], "relaxed_in": "r²SCAN", "starting_structure": "a calculated one from the Materials Project"}, "values": {"band_gap_eV": 0.0, "band_gap_with_spin_orbit_eV": null}, "ground_state": {"method": "r²SCAN", "program": "dft", "energy_above_hull_meV_per_atom": 0, "band_gap_eV": 0.0, "band_gap_with_spin_orbit_eV": 0.0, "magnetic_order": "none"}, "notes_on_the_results": {"notes": ["HSE06 with spin–orbit coupling wasn't run, since so plain a metal would have no gap with it either."]}, "run_times": {"this_property": ["HSE06 single point with band energies (12 atoms, 54 k-points, bands at 6 k-points): 1.9 min on 16 vCPUs (AMD EPYC)."]}}